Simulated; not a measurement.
{"formula": "PbB4O7", "space_group": "Pmn2_1", "property": "relaxed structure and ground state", "method": {"name": "r²SCAN+D3", "program": "dft", "in_general": "The crystal is relaxed with density functional theory in a plane-wave PAW code, using r²SCAN+D3, with spin. That is r²SCAN, a meta-GGA functional, with the D3(BJ) correction for dispersion forces. DFT starts from a learned potential's guess (PET-MAD or PET-OMat) where that lies near the starting structure, and from the starting structure too where the guess goes far. A few collinear magnetic orders are tried wherever a moment survives, and the relaxation keeps the starting symmetry unless such an order lowers it. All this is at 0 K, for perfectly ordered crystals, without zero-point energy, spin–orbit coupling or a Hubbard U. D3 adds an attraction between pairs of atoms, whose strength goes by their elements and their numbers of neighbours. It is used with Becke–Johnson damping and without its three-body term. D4 has one, but its pair terms differ too, since they depend on charges and have other fitted numbers. In the binding between layers, chains or molecules, that difference outweighed the triples in about half of 38 crystals that we compared. For some elements the pairs' strength can change abruptly with the number of neighbours, which put steps of up to 75 meV per atom in the energies of their measured crystals as we scaled the cells. Such steps turned up with Cr, Mn, Fe, Co, Ni, Ge, Mo, Tc, Ru, Pd, In, Sn, W, Re, Tl and Pb, though seldom with some of them.", "caveats": ["Spin–orbit coupling, which is left out, may narrow this gap. In our tests on 186 insulators with lead, pooled over methods from PBE and r²SCAN to hybrids and G₀W₀, it took 0.3 eV off the gap in the median, and up to 1.4."]}, "notes": ["The dispersion term of r²SCAN+D3 can change abruptly with an atom's number of neighbours. As we scaled measured crystals' cells, this put steps of up to 6 meV per atom in the energies of some with Pb. We didn't check this crystal or its elements' references for such a step. One could make its cell and energy wrong."], "values": {"volume_Å3_per_atom": 8.49, "density_g_per_cm3": 5.9, "formation_energy_eV_per_atom": -2.452, "band_gap_eV": 4.83, "least_direct_gap_eV": 5.51, "magnetic_order": "none"}, "structure": {"cell": {"a": 10.821, "b": 4.447, "c": 4.236}, "sites": [["Pb", "2a", 0, 0.1978, 0], ["B", "4b", 0.122, 0.6741, 0.496], ["B", "4b", 0.2485, 0.8232, 0.9695], ["O", "2a", 0, 0.7657, 0.3883], ["O", "4b", 0.1365, 0.7291, 0.829], ["O", "4b", 0.1441, 0.3602, 0.4218], ["O", "4b", 0.22, 0.8711, 0.3243]], "relaxed_in": "r²SCAN+D3", "starting_structure": "a measured one from the Crystallography Open Database", "before_relaxation": {"space_group": "Pmn2_1", "cell": {"a": 10.86, "b": 4.463, "c": 4.251}, "sites": [["Pb", "2a", 0, 0.1984, 0], ["B", "4b", 0.1224, 0.675, 0.4932], ["B", "4b", 0.2479, 0.82, 0.9652], ["O", "2a", 0, 0.765, 0.3842], ["O", "4b", 0.1361, 0.73, 0.8252], ["O", "4b", 0.1448, 0.362, 0.4182], ["O", "4b", 0.2195, 0.872, 0.3182]]}}, "measured": ["Measured at 293 K: a = 10.860 Å, b = 4.463 Å and c = 4.251 Å (Corker and Glazer, Acta Crystallographica B, 1996; COD 2101476). The relaxed volume is 1.1% smaller. In the measured cell, the relaxed fractional coordinates put every atom within 0.02 Å of its measured place."], "notes_on_the_results": {"notes": ["Relaxed PbB₄O₇: space group Pmn2_1, 24 atoms in the primitive cell, 8.49 Å³ per atom, 5.90 g/cm³", "Neighbours: Pb has 10 O at 2.48 to 3.01 Å [4 more O at 3.11 to 3.13 Å]. B1 and B2 have 4 O at 1.41 to 1.56 Å. O1 has 2 B at 1.45 Å (130° apart) and 1 Pb at 2.53 Å. O2 has 2 B at 1.41 and 1.44 Å (124° apart) and 2 Pb at 2.66 and 2.88 Å. O3 has 2 B at 1.43 and 1.45 Å (131° apart) and 2 Pb at 2.48 and 2.99 Å. O4 has 3 B (1 at 1.53, 1 at 1.55 and 1 at 1.56 Å). The shortest Pb–B distance is 3.17 Å.", "Formation energy: −2.452 eV per atom, from fcc Pb (space group Fm-3m), α-rhombohedral B (space group R-3m) and O₂ molecules.", "Magnetism: no moments survive from a start with parallel spins.", "Band gap (r²SCAN+D3): 4.83 eV, indirect, from the zone-boundary point k = (0, 0.5, 0) to Γ. The least direct gap is 5.51 eV, at Γ. Spin–orbit coupling, which is left out, may narrow this gap. In our tests on 186 insulators with lead, pooled over methods from PBE and r²SCAN to hybrids and G₀W₀, it took 0.3 eV off the gap in the median, and up to 1.4. Here k is in the reciprocal axes of the conventional cell."]}, "run_times": {"this_calculation": ["r²SCAN+D3 single point, 2 runs (24 atoms): 43 s (196 k-points) and 49 s (60 k-points, spin-polarised) on 4 vCPUs.", "r²SCAN+D3 relaxation (24 atoms, 60 k-points, 6 steps): 13 s on 16 vCPUs (AMD EPYC).", "r²SCAN+D3 single point with band energies (24 atoms, 60 k-points, bands at 87 k-points): 12 s on 16 vCPUs (AMD EPYC).", "r²SCAN+D3 single point with band energies (24 atoms, 60 k-points, bands at 25 k-points): 20 s on 4 vCPUs (AMD EPYC).", "s-dftd3, D3 dispersion energies at several volumes (24 atoms): 1 s on 4 vCPUs (Intel Xeon).", "Together these used 14 vCPU-minutes."]}}